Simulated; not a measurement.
{"formula": "YRhBC", "space_group": "P4/nmm", "property": "relaxed structure and formation energy", "method": {"name": "r²SCAN", "program": "dft", "known_error": "On alloys and other crystals with few anions or none in our tests, it missed measured formation enthalpies by 0.05 eV per atom and volumes by 1.5% on average. Its competing phases and elements may have used any of our builds. Put on one zero, their energies agreed within 0.13 meV per atom in nine of ten, but about one magnetic run in fifty ended in another state."}, "notes": ["A learned potential took the relaxation's first steps, and DFT finished it. No distortion of lower symmetry was looked for, except any that an order of spins or orbitals brings, so the crystal may be unstable against one.", "The hull is built from a list of measured and predicted phases of these elements, in the same method. Most of those were relaxed by a learned potential and then loosely by DFT, which in a few left the potential's cell as it was.", "In our tests the cohesive energies of 22 transition metals missed by 0.4 eV per atom on average, and a compound carries its elements' errors in proportion.", "The states at the Fermi level are averaged over about 0.1 eV.", "Our list of phases has no other structure of this formula, so none was compared."], "structure": {"origin_choice": 2, "cell": {"a": 3.695, "c": 7.752}, "sites": [["Y", "2c", 0.25, 0.25, 0.338], ["Rh", "2a", 0.75, 0.25, 0], ["B", "2c", 0.25, 0.25, 0.8407], ["C", "2c", 0.25, 0.25, 0.6484]], "relaxed_in": "r²SCAN", "before_relaxation": {"source": "a calculated one from the Alexandria database", "space_group": "P4/nmm", "origin_choice": 2, "cell": {"a": 3.719, "c": 7.784}, "sites": [["Y", "2c", 0.25, 0.25, 0.3381], ["Rh", "2a", 0.75, 0.25, 0], ["B", "2c", 0.25, 0.25, 0.8393], ["C", "2c", 0.25, 0.25, 0.6474]]}}, "values": {"formation_energy_eV_per_atom": -0.631, "energy_above_hull_meV_per_atom": 33, "cohesive_energy_eV_per_atom": 6.47, "band_gap_eV": 0.0, "states_at_fermi_level_per_eV_per_atom": 0.36, "unenhanced_sommerfeld_coefficient_mJ_per_K2_per_mol_of_atoms": 0.84, "density_g_per_cm3": 6.73, "volume_Å3_per_atom": 13.23, "magnetic_order": "none", "dimensions_of_bonding": 3, "is_polar": false, "nearest_neighbours_Å": {"B–C": 1.49, "Rh–B": 2.22, "Y–C": 2.41}, "neighbours": {"Y": "5 C (1 at 2.41 and 4 at 2.62 Å), 4 B at 2.96 Å, 4 Rh at 3.21 Å and 8 Y (4 at 3.62 and 4 at 3.70 Å)", "Rh": "4 B at 2.22 Å, 4 Rh at 2.61 Å and 4 Y at 3.21 Å [RhB₄ tetrahedron]", "B": "1 C at 1.49 Å and 4 Rh at 2.22 Å", "C": "1 B at 1.49 Å and 5 Y (1 at 2.41 and 4 at 2.62 Å)"}, "lowest_mixture_of_other_formulas": [{"formula": "YRh3B", "space_group": "Pm-3m", "share_of_atoms": 0.417, "formation_energy_eV_per_atom": -0.828, "structure_is_from": "the Materials Project"}, {"formula": "YB2C2", "space_group": "P4/mbm", "share_of_atoms": 0.278, "formation_energy_eV_per_atom": -0.537, "structure_is_from": "the Materials Project"}, {"formula": "Y4B3C4", "space_group": "P-1", "share_of_atoms": 0.204, "formation_energy_eV_per_atom": -0.607, "structure_is_by_analogy": true}, {"formula": "Y4C7", "space_group": "P2_1/c", "share_of_atoms": 0.102, "formation_energy_eV_per_atom": -0.451, "structure_is_from": "the Materials Project"}], "energy_above_that_mixture_meV_per_atom": 33}, "notes_on_the_results": {"notes": ["Through its 5 C, Y shares edges with 8 Y, and corners with 4 Y (Y–C–Y 175°). That count leaves out Rh and B.", "The formation energy is relative to hcp Y (ferromagnetic in r²SCAN, unlike the real metal; the moments lower that metal by about 40 meV per Y atom), fcc Rh, α-rhombohedral B and graphite.", "No lower state came from starting with parallel or opposed spins."]}, "run_times": {"relaxation_and_ground_state": ["The learned potential PET-MAD, first guess at the structure, which DFT may not use (8 atoms): 12 s on 4 vCPUs (AMD EPYC).", "r²SCAN single point, 11 runs: from 5 s (8 atoms, 392 k-points, light settings) to 19 s (16 atoms, 196 k-points, spin-polarised, light settings) on 4 vCPUs, summing to 2.1 min.", "r²SCAN single point, 2 runs (16 atoms, spin-polarised, light settings): 9 s (147 k-points) and 16 s (150 k-points) on 16 vCPUs (AMD EPYC).", "r²SCAN relaxation (8 atoms, 384 k-points, 6 steps): 17 s on 4 vCPUs (AMD EPYC).", "r²SCAN relaxation (8 atoms, 800 k-points, 5 steps): 8 s on 16 vCPUs (AMD EPYC).", "r²SCAN single point with band energies (8 atoms, 432 k-points, bands at 205 k-points): 15 s on 4 vCPUs (Intel Xeon).", "Together these used 20 vCPU-minutes."]}}